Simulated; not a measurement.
{"formula": "AuSc3O6", "space_group": "P-1", "property": "relaxed structure and formation energy", "method": {"name": "r²SCAN", "program": "our DFT code", "known_error": "On oxides and halides in our tests, it missed measured formation enthalpies by 0.07 eV per atom and volumes by 1% on average. Its competing phases and elements may have used one too. Put on one zero, their energies agreed within 0.13 meV per atom in nine of ten, but about one magnetic run in fifty ended in another state."}, "notes": ["A learned potential took the relaxation's first steps, and DFT finished it. No distortion of lower symmetry was looked for, except any that an order of spins or orbitals brings, so the crystal may be unstable against one.", "The values with spin–orbit coupling rest on a further run, with no atom moved. All the others leave it out. In our tests on six compounds, our DFT code and VASP differed by 0.01 eV per atom on average in the coupling's effect on the formation energy.", "The hull is built from a list of measured and predicted phases of these elements, in the same method. Most of those were relaxed by a learned potential and then loosely by DFT, which in a few left the potential's cell as it was.", "In our tests the cohesive energies of 22 transition metals missed by 0.4 eV per atom on average, and a compound carries its elements' errors in proportion.", "A label such as Sc1 counts that element's sites, in the structure's order.", "The formation energy is relative to fcc Au, hcp Sc (ferromagnetic in r²SCAN, unlike the real metal; the moments lower that metal by about 40 meV per Sc atom) and O₂ molecules.", "Our list of phases has no other structure of this formula, so none was compared.", "In our tests on compounds of Rh, Ir, Pd, Pt or Au with oxygen or a halogen, the gap in r²SCAN was typically 30 to 50% narrower than HSE06's, which may itself be too wide."], "values": {"formation_energy_eV_per_atom": -2.915, "energy_above_hull_meV_per_atom": 20, "cohesive_energy_eV_per_atom": 6.17, "band_gap_eV": 2.21, "gap_is_direct": false, "least_direct_gap_eV": 2.38, "density_g_per_cm3": 6.2, "volume_Å3_per_atom": 11.46, "magnetic_order": "none", "formation_energy_with_spin_orbit_eV_per_atom": -2.925, "band_gap_with_spin_orbit_eV": 2.23, "least_direct_gap_with_spin_orbit_eV": 2.43, "dimensions_of_bonding": 3, "is_polar": false, "nearest_neighbours_Å": {"Au–O": 1.99, "Sc–O": 2.07}, "neighbours": {"Au": "4 O at 1.99 Å [AuO₄ square, angles 85 to 95°]", "Sc1": "6 O (2 at 2.08, 2 at 2.13 and 2 at 2.15 Å) [ScO₆ octahedron, angles 78 to 102°]", "Sc2": "7 O at 2.07 to 2.43 Å", "O1": "1 Au at 1.99 Å and 3 Sc (1 at 2.08, 1 at 2.17 and 1 at 2.20 Å)", "O2": "1 Au at 1.99 Å and 3 Sc (1 at 2.12, 1 at 2.14 and 1 at 2.43 Å)", "O3": "4 Sc at 2.07 to 2.27 Å"}, "shortest_distances_of_other_pairs_Å": {"Au–Sc": 3.12, "Au–Au": 3.27, "Sc–Sc": 3.27}, "lowest_mixture_of_other_formulas": [{"formula": "Sc2O3", "space_group": "Ia-3", "share_of_atoms": 0.667, "formation_energy_eV_per_atom": -3.857, "structure_is_from": "the Materials Project"}, {"formula": "Au3ScO6", "space_group": "C2/m", "share_of_atoms": 0.333, "formation_energy_eV_per_atom": -1.09, "structure_is_by_analogy": true}], "energy_above_that_mixture_meV_per_atom": 20}, "structure": {"cell": {"a": 3.272, "b": 5.285, "c": 6.785, "alpha": 88.46, "beta": 77.81, "gamma": 89}, "sites": [["Au", "1a", 0, 0, 0], ["Sc", "1b", 0, 0, 0.5], ["Sc", "2i", 0.386, 0.5292, 0.758], ["O", "2i", 0.1228, 0.1981, 0.2253], ["O", "2i", 0.1732, 0.6672, 0.1032], ["O", "2i", 0.4717, 0.2552, 0.5413]], "relaxed_in": "r²SCAN", "before_relaxation": {"source": "a calculated one, made by putting other elements into a structure from the Materials Project or the Crystallography Open Database and relaxing it with the learned potential PET-OMat", "space_group": "P-1", "cell": {"a": 3.307, "b": 5.322, "c": 6.853, "alpha": 88.09, "beta": 78.01, "gamma": 88.6}, "sites": [["Au", "1a", 0, 0, 0], ["Sc", "1b", 0, 0, 0.5], ["Sc", "2i", 0.3883, 0.5274, 0.7559], ["O", "2i", 0.12, 0.1975, 0.2251], ["O", "2i", 0.1681, 0.6661, 0.1068], ["O", "2i", 0.4708, 0.2557, 0.5389]]}}, "notes_on_the_results": {"notes": ["Through its 4 O, Au shares edges with 2 Sc, and corners with 8 Sc. Through its 6 O, Sc1 shares edges with 6 Sc, and corners with 2 Au and 4 Sc (Sc–O–Sc 121 to 124°). Through its 7 O, Sc2 shares edges with 1 Au and 7 Sc, and corners with 3 Au and 2 Sc.", "No moments survive from a start with parallel spins.", "The band gap is indirect, from the zone-boundary point k = (0.5, 0.5, 0.5) to the zone-boundary point k = (0, 0.5, 0). The least direct gap lies at the zone-boundary point k = (0, 0.5, 0). Here k is in the reciprocal axes of the conventional cell."]}, "run_times": {"relaxation_and_ground_state": ["The learned potential PET-MAD, first guess at the structure, which DFT may not use (10 atoms): 9 s on 4 vCPUs (Intel Xeon).", "Our DFT code, r²SCAN single point, 3 runs (10 atoms): from 9 s (48 k-points) to 27 s (360 k-points) on 4 vCPUs, summing to 49 s.", "Our DFT code, r²SCAN relaxation (10 atoms, 84 k-points, 5 steps): 16 s on 4 vCPUs (Intel Xeon Platinum 8488C).", "Our DFT code, r²SCAN single point with band energies (10 atoms, 84 k-points, bands at 270 k-points): 16 s on 16 vCPUs (Intel Xeon).", "Our DFT code, r²SCAN single point with band energies, 2 runs (10 atoms, 84 k-points): 9 s (bands at 15 k-points) and 11 s (bands at 29 k-points) on 4 vCPUs (AMD EPYC).", "Our DFT code, r²SCAN+SOC single point with band energies (10 atoms, 48 k-points, bands at 14 k-points): 9 s on 16 vCPUs (AMD EPYC).", "Together these used 13 vCPU-minutes."]}}